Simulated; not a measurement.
{"formula": "CaAgScSe3", "space_group": "P2_1/m", "property": "large polarons", "method": {"name": "r²SCAN, by Fröhlich's model and Feynman's solution of it, from the band masses, the Born charges and the vibrations at Γ", "program": "dft", "known_error": "In our tests on six simple semiconductors and halides, the electrons' coupling lay within 20% of the value that follows from measurements in five (listed by Devreese, arXiv:cond-mat/0004497) and was half of it in CuCl (whose measured phonon we took from memory), and holes, edges of d or f bands and compounds of Pb, Bi or Po weren't tested."}, "notes": ["Spin–orbit coupling is left out. Where an edge is made of the levels of Se, other than s levels, it can change that carrier's mass severalfold, and the other values change with the mass.", "Masses are in electron masses, at the polar phonons' energy from each band edge, and α is the Fröhlich coupling. The model leaves out short-range forces, which can trap a carrier whatever its α.", "Here k is in the reciprocal vectors of the cell that is given.", "The remaining notes are on the crystal's structure and ground state.", "r²SCAN puts Cu's and Ag's filled d levels too high, so such a compound's gap is typically 0.6 to 1.1 eV too narrow, and can close."], "caution": "Some of these results are doubtful; see the notes after them.", "values": {"electron_frohlich_coupling": 1.27, "electron_polaron_binding_meV": 37, "electron_polaron_mass_m_e": 0.68, "hole_frohlich_coupling": 1.29, "hole_polaron_binding_meV": 37, "hole_polaron_mass_m_e": 0.61, "mean_longitudinal_polar_phonon_meV": 29}, "structure": {"cell": {"a": 7.721, "b": 3.967, "c": 9.338, "beta": 105.1}, "sites": [["Ag", "2e", 0.0975, 0.25, 0.0887], ["Ca", "2e", 0.2277, 0.25, 0.7718], ["Sc", "2e", 0.6819, 0.25, 0.6636], ["Se", "2e", 0.0803, 0.25, 0.3604], ["Se", "2e", 0.5696, 0.25, 0.3603], ["Se", "2e", 0.7033, 0.25, 0.9683]], "relaxed_in": "r²SCAN", "starting_structure": "a calculated one from the Open Quantum Materials Database"}, "ground_state": {"method": "r²SCAN", "program": "dft", "energy_above_hull_meV_per_atom": 50, "magnetic_order": "none"}, "notes_on_the_results": {"notes": ["ε∞ is 7.89 and ε₀ is 19.8, and 1/ε∞ − 1/ε₀, as a mean over directions, is 0.0758. The longitudinal polar modes that screen most lie between 22 and 33 meV.", "Electrons, at the zone-boundary point k = (0, 0, 0.5): the conductivity mass is 0.52, and α uses ⟨√m⟩² = 0.58. Summed over the polar modes, α is 1.27, and with a mean phonon of 29 meV the length √(ħ/2mω) is 15.0 Å. The polaron is bound by 37.4 meV, and its mass is 0.68. With the band's anisotropy, the coupling is taken to add to the polaron's mass as α = 1.45 would in a round band. By direction and band, the masses run from about 0.34 to 1.8 or more, so one mass stands for them only roughly.", "Holes, at Γ: the conductivity mass is 0.44, and α uses ⟨√m⟩² = 0.59. Summed over the polar modes, α is 1.29, and with a mean phonon of 29 meV the length √(ħ/2mω) is 15.1 Å. The polaron is bound by 37.3 meV, and its mass is 0.61. With the band's anisotropy, the coupling is taken to add to the polaron's mass as α = 1.75 would in a round band. By direction and band, the masses run from about 0.18 to 1.8 or more, so one mass stands for them only roughly.", "With so narrow a calculated gap, ε∞ and a light band's mass can be far off, and the polarons' values with them."]}, "run_times": {"this_property": ["r²SCAN DFPT Γ-point phonons, permittivity and Born charges with their ground state (12 atoms, 80 k-points, further k-points of its own for the field's response): 70 s on 16 vCPUs (AMD EPYC).", "r²SCAN single point with band energies, 2 runs (12 atoms, 80 k-points, bands at 105 k-points): 20 to 23 s each on 16 vCPUs (Intel Xeon).", "Together these used 30 vCPU-minutes."]}}